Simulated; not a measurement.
{"formula": "La4Co7Ge6", "space_group": "Im-3m", "property": "relaxed structure and formation energy", "method": {"name": "r²SCAN", "program": "dft", "known_error": "On magnetic metals in our tests, it missed measured formation enthalpies by 0.08 eV per atom and volumes by 2% on average. Its competing phases and elements may have used any of our builds. Put on one zero, their energies agreed within 0.13 meV per atom in nine of ten, but about one magnetic run in fifty ended in another state."}, "notes": ["The hull is built from a list of measured and predicted phases of these elements, in the same method. Most of those were relaxed by a learned potential and then loosely by DFT, which in a few left the potential's cell as it was.", "In our tests the cohesive energies of 22 transition metals missed by 0.4 eV per atom on average, and a compound carries its elements' errors in proportion.", "The states at the Fermi level are averaged over about 0.1 eV.", "A label such as Co1 counts that element's sites, in the structure's order.", "The formation energy is relative to double hcp La, ferromagnetic fcc Co (lower in r²SCAN than its usual form) and diamond Ge.", "Our list of phases has no other structure of this formula, so none was compared.", "r²SCAN puts the magnetic metals Cr, Fe and Co too low in energy beside many of their compounds, so one that has been made can seem unstable, most of all where that element is among its competing phases. In our tests, the formation energies of CoSb, Co₂P, Zr₂Co, HfCo₂, FeGe, FeSi and Cr₃Si lay about 0.1 to 0.2 eV per atom above measured ones, but those of Pt's alloys with Cr or Fe (CrPt₃, FePt, FePt₃ and Fe₃Pt) lay about as far below.", "r²SCAN can give a metal moments that are too large, or that the real one lacks, and can choose the wrong order."], "caution": "Some of these results are doubtful; see the notes after them.", "values": {"formation_energy_eV_per_atom": -0.347, "energy_above_hull_meV_per_atom": 192, "cohesive_energy_eV_per_atom": 4.59, "band_gap_eV": 0.0, "states_at_fermi_level_per_eV_per_atom": 0.45, "unenhanced_sommerfeld_coefficient_mJ_per_K2_per_mol_of_atoms": 1.06, "density_g_per_cm3": 7.61, "volume_Å3_per_atom": 18.03, "magnetic_order": "ferrimagnetic", "kind_of_order_is_decided_in_this_method": false, "net_moment_μB_per_formula_unit": 0.97, "dimensions_of_bonding": 3, "is_polar": false, "nearest_neighbours_Å": {"Co–Ge": 2.5, "La–Co": 3.0}, "neighbours": {"La": "8 Co (6 at 3.00 and 2 at 3.68 Å) and 6 Ge at 3.11 Å", "Co1": "6 Ge at 2.93 Å and 8 La at 3.68 Å", "Co2": "4 Ge at 2.50 Å, 4 Co at 3.00 Å and 4 La at 3.00 Å", "Ge": "5 Co (4 at 2.50 and 1 at 2.93 Å), 1 Ge at 2.64 Å and 4 La at 3.11 Å"}, "lowest_mixture_of_other_formulas": [{"formula": "LaCo2Ge2", "space_group": "I4/mmm", "share_of_atoms": 0.706, "formation_energy_eV_per_atom": -0.537, "structure_is_from": "the Materials Project"}, {"formula": "La4Ge3", "space_group": "I-43d", "share_of_atoms": 0.165, "formation_energy_eV_per_atom": -0.974, "structure_is_by_analogy": true}, {"formula": "Co", "share_of_atoms": 0.129}], "energy_above_that_mixture_meV_per_atom": 192}, "structure": {"cell": {"a": 8.495}, "sites": [["La", "8c", 0.25, 0.25, 0.25], ["Co", "2a", 0, 0, 0], ["Co", "12d", 0.25, 0, 0.5], ["Ge", "12e", 0.3445, 0, 0]], "relaxed_in": "r²SCAN", "before_relaxation": {"source": "a guess, made by putting other elements into a known structure and scaling its cell", "space_group": "Im-3m", "cell": {"a": 8.402}, "sites": [["La", "8c", 0.25, 0.25, 0.25], ["Co", "2a", 0, 0, 0], ["Co", "12d", 0.25, 0, 0.5], ["Ge", "12e", 0.3152, 0, 0]]}}, "notes_on_the_results": {"notes": ["DFT reaches this structure both by itself and after a learned potential has taken the relaxation's first steps. No distortion of lower symmetry was looked for, except any that an order of spins or orbitals brings, so the crystal may be unstable against one.", "The magnetic order is undecided, since most of the net moment is that of Co spins, alone or in chains or layers, on which the other spins' couplings largely cancel, and no order was obtained that differs only in that these alternate.", "In its magnetic order, a distortion strains the crystal by up to 0.8% and shifts atoms by up to 0.02 Å, which is averaged out in the structure that is given."]}, "run_times": {"relaxation_and_ground_state": ["The learned potential PET-OMat, first guess at the structure, which DFT may not use (17 atoms): 8 s on 4 vCPUs (AMD EPYC).", "r²SCAN single point, 5 runs (17 atoms): from 13 s (6×6×6 k-mesh, light settings) to 42 s (6×6×6 k-mesh, spin-polarised, light settings) on 4 vCPUs (Intel Xeon), summing to 2.3 min.", "r²SCAN single point, 6 runs (spin-polarised): from 15 s (17 atoms, 7×7×7 k-mesh) to 3.1 min (34 atoms, 108 k-points, light settings) on 16 vCPUs (Intel Xeon), summing to 7.9 min.", "r²SCAN relaxation, 4 runs (spin-polarised): from 16 s (17 atoms, 4×4×4 k-mesh, 6 steps) to 3.7 min (34 atoms, 96 k-points, 5 steps) on 16 vCPUs (Intel Xeon), summing to 7.3 min.", "r²SCAN single point with band energies (34 atoms, 144 k-points, bands at 91 k-points, spin-polarised): 4.0 min on 16 vCPUs (Intel Xeon).", "Together these used 5.3 vCPU-hours."]}}